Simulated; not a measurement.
{"formula": "Sr4Au5Ge2", "space_group": "P2/m", "property": "plasma frequency and Fermi velocity", "method": {"name": "r²SCAN", "program": "The DFT code and BoltzTraP2 26.3.1", "known_error": "In our tests on 28 metals, its plasma frequencies missed the measured ones by 13% in the median and were mostly too high, most of all in the magnets Fe and FeSn, at 1.7 and 2.6 times the measured."}, "notes": ["BoltzTraP2 interpolated the bands from 1463 irreducible k-points. The sums over the Fermi surface are at 300 K, without spin–orbit coupling. The plasma frequency is Drude's, unscreened. All electrons are taken to have one mean free path λ, which isn't calculated. Correlations that make electrons heavier are left out."], "values": {"plasma_frequency_eV": 3.26, "rms_fermi_velocity_1e5_m_per_s": 5.13, "resistivity_times_mean_free_path_1e-16_ohm_m2": 25.6, "lowest_plasma_frequency_eV": 2.43, "highest_plasma_frequency_eV": 4.01, "resistivity_times_mean_free_path_along_best_axis_1e-16_ohm_m2": 18.5, "resistivity_times_mean_free_path_along_worst_axis_1e-16_ohm_m2": 40.3}, "structure": {"cell": {"a": 7.549, "b": 4.394, "c": 8.562, "beta": 91.67}, "sites": [["Sr", "2m", 0.2338, 0, 0.3805], ["Sr", "2m", 0.2744, 0, 0.8682], ["Au", "1b", 0, 0.5, 0], ["Au", "2n", 0.0854, 0.5, 0.6494], ["Au", "2n", 0.3516, 0.5, 0.1285], ["Ge", "2n", 0.4335, 0.5, 0.6274]], "relaxed_in": "r²SCAN", "starting_structure": "a calculated one from the Alexandria database"}, "ground_state": {"method": "r²SCAN", "program": "dft", "energy_above_hull_meV_per_atom": 89, "magnetic_order": "none"}, "notes_on_the_results": {"notes": ["The plasma frequency is 4.01 eV normal to the ab plane, 3.15 along b and 2.43 along a, with a root mean square of 3.26. On their own k-mesh, these sums have 0.40 states per eV and atom at the Fermi level.", "The resistivity times λ is 18.5 × 10⁻¹⁶ Ω m² normal to the ab plane, 26.3 along b and 40.3 along a, with a harmonic mean of 25.6."]}, "run_times": {"this_property": ["r²SCAN single point with band energies, 8 runs (11 atoms, 168 k-points): from 20 s (bands at 215 k-points) to 61 s (bands at 731 k-points) on 16 vCPUs (Intel Xeon), summing to 5.1 min.", "BoltzTraP2, band interpolation and Boltzmann transport, 4 runs (11 atoms, 6 bands): from 3 s (80 irreducible k-points) to 15 s (1,463 irreducible k-points) on 4 vCPUs (AMD EPYC), summing to 31 s.", "Together these used 83 vCPU-minutes."]}}